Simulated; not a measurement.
{"formula": "C16H14BaO8", "space_group": "C2/c", "property": "spin–orbit splittings at the band edges", "method": {"name": "r²SCAN with spin–orbit coupling", "program": "dft", "known_error": "In our tests on 11 semiconductors with no atom heavier than tellurium, r²SCAN's split-off energies were typically 5% under the measured ones (in Carrier and Wei, arXiv:cond-mat/0403409), while its gaps are usually too narrow, and its spin splittings have had only one test against measurement (Sakano et al., arXiv:1205.3005)."}, "notes": ["The bands, and so the gap, were made self-consistent with spin–orbit coupling, with no atom moved.", "The crystal has an inversion, which with time reversal keeps every level twofold, so no band's spins are split.", "Coordinates of k are in the reciprocal axes of the conventional cell.", "The remaining notes are on the crystal's structure and ground state.", "The gap in r²SCAN+rVV10 is typically 20 to 30% too narrow, by our tests."], "caution": "The crystal's structure or ground state is in some doubt; see the notes after the results.", "values": {"r²SCAN_gap_without_the_coupling_eV": 3.21, "r²SCAN_gap_with_the_coupling_eV": 3.21, "valence_top_at": "near k = (0.33, 0, 0.33)", "conduction_bottom_at": "near k = (0.83, 0, 0.25)", "valence_spin_splitting_meV": 0, "valence_spin_splitting_coefficient_α_eV_Å": 0, "conduction_spin_splitting_meV": 0, "conduction_spin_splitting_coefficient_α_eV_Å": 0}, "structure": {"cell": {"a": 17.111, "b": 11.574, "c": 8.37, "beta": 100.66}, "sites": [["Ba", "4e", 0, 0.0698, 0.25], ["H", "8f", 0.034, 0.3216, 0.0388], ["H", "8f", 0.0759, 0.4734, 0.5835], ["H", "8f", 0.0955, 0.1891, 0.569], ["H", "8f", 0.1352, 0.2354, 0.4264], ["H", "8f", 0.1953, 0.4024, 0.4863], ["H", "8f", 0.2423, 0.1533, 0.7901], ["H", "8f", 0.2291, 0.0351, 0.1622], ["C", "8f", 0.0858, 0.3538, -0.0046], ["C", "8f", 0.0991, 0.1568, 0.8812], ["C", "8f", 0.1091, 0.4686, 0.0192], ["C", "8f", 0.1276, 0.279, 0.9112], ["C", "8f", 0.1756, 0.5094, 0.9628], ["C", "8f", 0.1937, 0.3211, 0.8509], ["C", "8f", 0.2177, 0.4359, 0.8793], ["C", "8f", 0.2434, 0.2469, 0.7678], ["O", "8f", 0.0694, 0.1059, 0.9886], ["O", "8f", 0.0844, 0.2258, 0.4611], ["O", "8f", 0.1052, 0.1109, 0.7466], ["O", "8f", 0.2141, 0.2127, 0.3203]], "relaxed_in": "r²SCAN+rVV10", "starting_structure": "a measured one from the Crystallography Open Database"}, "ground_state": {"method": "r²SCAN+rVV10", "program": "dft", "energy_above_hull_meV_per_atom": 186, "magnetic_order": "none"}, "notes_on_the_results": {"notes": ["Without the coupling, neither edge is a threefold level that lies clear of the other bands, so no split-off energy is given.", "The remaining notes are on the crystal's structure and ground state.", "Its volume ends 9% smaller and its cell's a ends 7% shorter than in the measured structure from which it began. The calculation leaves out thermal and zero-point expansion."]}, "run_times": {"this_property": ["r²SCAN single point, 2 runs (78 atoms): 9 s (12 k-points) and 20 s (60 k-points) on 16 vCPUs (AMD EPYC).", "r²SCAN single point with band energies, 2 runs (78 atoms, 12 k-points): 22 s (bands at 35 k-points) and 23 s (bands at 24 k-points) on 16 vCPUs (AMD EPYC).", "r²SCAN+SOC single point with band energies (78 atoms, 12 k-points, with a search for the band edges over many further k-points): 35 s on 16 vCPUs (AMD EPYC).", "Together these used 29 vCPU-minutes."]}}